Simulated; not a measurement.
{"formula": "CoRh4Pt", "space_group": "P4/mmm", "property": "electric field gradients and quadrupole couplings", "method": {"name": "r²SCAN", "program": "dft", "known_error": "These runs use the DFT code's usual PAW data, as the ground state did."}, "notes": ["The gradients are for atoms at rest. Vzz is the tensor's principal value of largest size. A coupling is the size of eQVzz/h, for the isotope's tabulated quadrupole moment Q (Stone, IAEA, INDC(NDS)-0833, 2021). A site's number counts its element's sites in the structure's order.", "Spin–orbit coupling is left out, which can move the gradients at and beside Pt. In our tests it moved some heavy elements' by next to nothing, and Bi's in Bi₂Se₃ by over half.", "We haven't compared a gradient at Pt with measurement, so the known error doesn't cover it.", "The gradients are those of the magnetic state, whose order, uneven filling of the orbitals or slight distortion can give a site a gradient or an asymmetry that the structure's symmetry forbids. Where it makes a site's atoms differ, the largest is given. An NQR line leaves out the hyperfine field of that order, which would split it.", "The remaining notes are on the crystal's structure and ground state.", "r²SCAN puts the magnetic metals Cr, Fe and Co too low in energy beside many of their compounds, so one that has been made can seem unstable, most of all where that element is among its competing phases.", "r²SCAN can give a metal moments that are too large, or that the real one lacks, and can choose the wrong order."], "caution": "Some of these results are doubtful; see the notes after them.", "structure": {"cell": {"a": 2.698, "c": 11.236}, "sites": [["Co", "1a", 0, 0, 0], ["Rh", "2g", 0, 0, 0.3242], ["Rh", "2h", 0.5, 0.5, 0.1555], ["Pt", "1d", 0.5, 0.5, 0.5]], "relaxed_in": "r²SCAN", "starting_structure": "a calculated one from the Alexandria database"}, "values": {"sites": {"Co": {"Vzz_1e21_V_per_m2": 2.5, "asymmetry": 0.0, "isotope": "59Co", "quadrupole_coupling_size_MHz": 25.4, "highest_NQR_line_MHz": 5.45}, "Rh1": {"Vzz_1e21_V_per_m2": -0.5, "asymmetry": 0.0}, "Rh2": {"Vzz_1e21_V_per_m2": 0.45, "asymmetry": 0.0}, "Pt": {"Vzz_1e21_V_per_m2": 2.41, "asymmetry": 0.0, "Vzz_axis": "along c"}}}, "ground_state": {"method": "r²SCAN", "program": "dft", "energy_above_hull_meV_per_atom": 61, "magnetic_order": "ferromagnetic", "kind_of_order_is_decided_in_this_method": false}, "notes_on_the_results": {"notes": ["At Pt, a coarser mesh of k-points changes the gradient by 8%.", "By Löwdin's projections in the DFT code, Pt's d orbitals hold 8.86 electrons, and dxy + dx²−y² − (dxz + dyz)/2 − dz² is −0.01, with z along the axis of Vzz. These counts move charge from anions to cations, so they compare only between sites with like neighbours, and to about 0.03 electron. A positive imbalance makes Vzz more positive, but uneven p orbitals, which aren't counted, often outweigh it.", "The gradient at Pt is what is left of large parts that cancel.", "At Co, Rh1 and Rh2, a coarser mesh of k-points may change the gradient by up to a quarter, or by 0.04 × 10²¹ V/m² where it is small.", "The remaining notes are on the crystal's structure and ground state.", "The magnetic order is undecided, since the lowest states are too close to rank with confidence."]}, "run_times": {"this_property": ["r²SCAN single point with electric field gradients (6 atoms, 4,500 k-points, spin-polarised): 4.1 min on 4 vCPUs (Intel Xeon).", "r²SCAN single point with electric field gradients on a coarser k-mesh as a check (6 atoms, 2,312 k-points, spin-polarised): 2.6 min on 4 vCPUs (Intel Xeon).", "r²SCAN single point (6 atoms, 1,296 k-points, spin-polarised): 92 s on 4 vCPUs (AMD EPYC).", "Together these used 33 vCPU-minutes."]}}